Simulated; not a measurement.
{"formula": "LaPS4", "space_group": "P2_1/m", "property": "large polarons", "method": {"name": "r²SCAN+rVV10, by Fröhlich's model and Feynman's solution of it, from the band masses, the Born charges and the vibrations at Γ, with the response to a field in r²SCAN", "program": "dft", "known_error": "In our tests on six simple semiconductors and halides, the electrons' coupling lay within 20% of the value that follows from measurements in five (listed by Devreese, arXiv:cond-mat/0004497) and was half of it in CuCl (whose measured phonon we took from memory), and holes, edges of d or f bands and compounds of Pb, Bi or Po weren't tested."}, "notes": ["Masses are in electron masses, at the polar phonons' energy from each band edge, and α is the Fröhlich coupling. The model leaves out short-range forces, which can trap a carrier whatever its α.", "Here k is in the reciprocal vectors of the cell that is given.", "The remaining notes are on the crystal's structure and ground state.", "The gap in r²SCAN+rVV10 is typically 20 to 30% too narrow, by our tests."], "caution": "Some of these results are doubtful; see the notes after them.", "structure": {"cell": {"a": 6.738, "b": 6.466, "c": 6.928, "beta": 94.48}, "sites": [["La", "2e", 0.2197, 0.25, 0.4258], ["P", "2e", 0.7098, 0.25, 0.2837], ["S", "2e", 0.4617, 0.25, 0.1063], ["S", "2e", 0.6485, 0.25, 0.5735], ["S", "4f", 0.1118, -0.0003, 0.7601]], "relaxed_in": "r²SCAN+rVV10", "starting_structure": "a calculated one from the Open Quantum Materials Database"}, "values": {"electron_frohlich_coupling": null, "electron_polaron_binding_meV": null, "electron_polaron_mass_m_e": null, "hole_frohlich_coupling": null, "hole_polaron_binding_meV": null, "hole_polaron_mass_m_e": null, "mean_longitudinal_polar_phonon_meV": null}, "ground_state": {"method": "r²SCAN+rVV10", "program": "dft", "energy_above_hull_meV_per_atom": 48, "magnetic_order": "none"}, "notes_on_the_results": {"notes": ["A polar vibration is so soft that the coupling depends on small errors in the forces. The lowest polar one lies at 22 cm⁻¹, and its kinetic energy is 66% S and 29% La. Adding (2.5 meV)² to the square of each vibration's energy changes the coupling by more than our limit of 8%.", "ε∞ is 4.96 and ε₀ is too large to be sure of, and 1/ε∞ − 1/ε₀, as a mean over directions, is 0.143. The longitudinal polar modes that screen most lie between 4 and 68 meV. One mean stands for them only roughly. Of all this, only ε∞ counts as a value.", "Electrons, at the zone-boundary point k = (0.5, 0, −0.5): the conductivity mass is 0.79, and α uses ⟨√m⟩² = 0.87. Summed over the polar modes, α is 4.53, and with a mean phonon of 14 meV the length √(ħ/2mω) is 17.7 Å. The polaron is bound by 68.0 meV, and its mass is 4.2. With the band's anisotropy, the coupling is taken to add to the polaron's mass as α = 5.59 would in a round band. By direction and band, the masses run from about 0.45 to 1.9 or more, so one mass stands for them only roughly. The polaron's mass is unsure, since at so strong a coupling it rises steeply with any error in α, and the carrier may trap itself. None of these numbers for the electrons counts as a value, since they rest on that soft vibration, and since in r²SCAN+rVV10 another valley at a point near k = (0.06, 0, −0.28), or a flat stretch of the band, lies within 0.05 eV of their edge, and the model leaves that out.", "Holes, at a point near k = (0.17, 0, −0.47): the conductivity mass is 2.1, and α uses ⟨√m⟩² = 2.3. Summed over the polar modes, α is 7.49, and with a mean phonon of 14 meV the length √(ħ/2mω) is 10.9 Å. The polaron is bound by 125 meV, and its mass is 90. With the band's anisotropy, the coupling is taken to add to the polaron's mass as α = 8.44 would in a round band. By direction and band, the masses run from about 1.4 to 5.8 or more, so one mass stands for them only roughly. The polaron's binding and mass are unsure, since so strongly coupled a carrier may well trap itself and hop, which a large polaron's model doesn't describe. None of these numbers for the holes counts as a value, since they rest on that soft vibration, and since in r²SCAN+rVV10 another valley at Γ, or a flat stretch of the band, lies within 0.05 eV of their edge, and the model leaves that out.", "The remaining notes are on the crystal's structure and ground state.", "The crystal lies 48 meV per atom above another structure of this formula, one from the Materials Project in space group I4_1/acd."]}, "run_times": {"this_property": ["r²SCAN+rVV10 finite-difference Γ-point phonons with their ground state (12 atoms, 48 k-points): 1.9 min on 16 vCPUs (Intel Xeon).", "r²SCAN DFPT permittivity and Born charges with their ground state (12 atoms, 48 k-points, further k-points of its own for the field's response): 44 s on 16 vCPUs (Intel Xeon).", "r²SCAN+rVV10 single point with band energies, 2 runs (12 atoms, 36 k-points): 9 s (bands at 105 k-points) and 15 s (bands at 197 k-points) on 16 vCPUs (Intel Xeon).", "r²SCAN+rVV10 single point with band energies, 5 runs (12 atoms, 36 k-points): from 7 s (bands at 5 k-points) to 19 s (bands at 20 k-points) on 4 vCPUs (Intel Xeon), summing to 66 s.", "Together these used 53 vCPU-minutes."]}}